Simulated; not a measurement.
{"step": "CH3C(C)NCCHN* → CH3C(C)NC* + HCN*", "covered_by": "I*, 2 in the cell, or 2.2 a nm²", "face": "CoAl(110)", "about": "Part of a network of reactions for the thermal atomic layer deposition of CoAl on itself. The slab was cut from the crystal at rev-vdW-DF2's lattice (a = 2.839 Å), and is 6.2 Å thick, with its lowest 50% of atoms held and Al and Co outermost. It's the face that NiAl and RhAl have lowest in rev-vdW-DF2, and its surface energy is 5% above that of CoAl's own lowest, (210), at the middle of the film's range of chemical potentials. In rev-vdW-DF2's tests of this slab with Cl, CO and an adatom, a finer k-mesh than the energies' moved an energy of adsorption by up to 0.02 eV (0.8%), a wider cell (where the site was the same) by 0.006 eV (0.3%), and more held layers by 0.04 eV (1.9%), where the percentages are of those energies' mean size. The clean slab has no moment in rev-vdW-DF2, but r²SCAN+rVV10 has a magnetic state that is 41 meV an atom lower, which isn't used.", "method": "Plane-wave PAW DFT in our DFT code. rev-vdW-DF2 made the structures and vibrations, from starts that learned potentials proposed, and r²SCAN+rVV10, optB88-vdW and RPBE are single points on those structures. optB88-vdW is close kin to rev-vdW-DF2, so their agreement shows little. RPBE has no dispersion, so it binds large fragments too weakly, to the slab and to each other. A star marks what is adsorbed. Energies are electronic, with no zero-point energy unless they say so. PET-MAD ran with D3 dispersion. The slab is Al32Co32, with its lowest 32 atoms held, in a cell of 0.91 nm² by 25 Å, with a dipole correction. Its k-mesh is 2×2 shifted for structures and 3×3 shifted for energies, which are extrapolated from a Gaussian smearing of 0.2 eV. Each energy had a search for lower electronic states. rev-vdW-DF2's also tested for a magnet, and the other methods have spin only where it found one. In a bond or a structure the slab's atoms are marked (s) and the layer's (l), and z is from the slab's highest atom under the layer alone. Atoms count as bonded within 1.22 times the sum of their covalent radii plus 0.1 Å, and hollows of different stacking aren't told apart. Wavenumbers are with the slab held still, so by the reduced mass the stretch of a bond to one of its atoms is too low, by up to about half where that atom is much the lighter. The layer is held still too, so the stretch of a heavy atom's bond to one of its light atoms can be several times too low. The layer's copies are spectators, and whatever the equation names is added to them. Every structure has that same count, which stay whole on the slab but are arranged anew, and its energy is taken against the layer alone, as its own search arranged it, which needn't be the lowest way. What is added can squeeze the spectators into the rest of a small cell, which can cost more than on a wide face at this coverage. Only a metal atom that is added, bare or in a complex, may bond to spectators, and not if one of its ligands is their like. Any other bond to one counts as another species, and so as another step. Whether such a layer would form, or last at a process's temperature, isn't tested here. Each reactant and product is at its lowest found, in a cell of its own with the whole layer.", "the_layer_alone_in_rev-vdW-DF2": {"copies_by_their_bonds": {"I to 2 Al and 2 Co": 2}}, "search": "The learned potential PET-MAD began 18 scans and 40 guesses with the bonds half made, tried tops in 112 further arrangements of the spectators, and refined the lowest. DFT tried 2 of its lowest paths, and a lower one may exist. Moves between sites, of the spectators too, are taken to be faster than the step.", "known_errors": ["Against 15 barriers of small molecules on Ru, Rh, Ir and NiAl, derived from measurements (three are those of functionals that match molecular beams, one of them RPBE), the mean absolute error was 0.41 eV (46% of the mean size) in rev-vdW-DF2, 0.50 (55%) in r²SCAN+rVV10, 0.35 (39%) in optB88-vdW and 0.16 (18%) in RPBE. On average rev-vdW-DF2 put the 7 from the gas 0.56 eV (77%) too low, the 5 splittings on the surface 0.29 eV (31%) too low and the 3 recombinations 0.28 eV (22%) too high. In rev-vdW-DF2, 29 differences between them of over 0.2 eV (0.87 on average) were 58% off, and 86% had the right sign. So rev-vdW-DF2 missed our pass mark (0.2 eV and 25%, with differences under 50% off and 85% right in sign). RPBE met it. Trends between faces are barely tested. No measured case had a halogen, a precursor or a large ligand, or was on Mo or a silicide.", "That check is of clean faces. Among spectators only two values were checked, water's binding among O on Ru and CO's barrier to burning among O on Rh (with 0.44 of a layer, against the measured 0.5), and the mean absolute error was 0.18 eV (20% of the mean size) in rev-vdW-DF2, 0.33 (37%) in r²SCAN+rVV10, 0.18 (21%) in optB88-vdW and 0.27 (30%) in RPBE. These are too few for a pass.", "A lower arrangement may exist. A fragment that is no step's reactant has seldom had such a start.", "Of 161 random states and tops on covered faces, a search twice as long from another seed found one lower by over 0.1 eV for 29 (18%), by 1.12 eV at most, and only a higher one for 25. It found one for 1 of the 2 that had none.", "In 14 random cases with no spin in the narrower cells, VASP's r²SCAN+rVV10 gave the saddles' heights over their two ends within 0.008 eV of this program's on average (1.0% of their mean size), and 0.04 eV at worst."], "outcome": "The top is a saddle that was converged on DFT's forces, with a negative curvature along its mode. DFT relaxations from its two sides gave the structures before and after it. Those could stop at 0.05 eV/Å, so either may be a shelf and no true minimum.", "top_above_the_reactants_eV": {"covered": {"rev-vdW-DF2": 1.41, "r²SCAN+rVV10": 1.52, "optB88-vdW": 1.47, "RPBE": 1.28, "range": "0.24 eV, 17% of their mean size (0.11 eV without RPBE)"}, "clean": {"rev-vdW-DF2": 1.28, "r²SCAN+rVV10": 1.28, "optB88-vdW": 1.38, "RPBE": 1.17}}, "top_above_the_products_eV": {"covered": {"rev-vdW-DF2": 1.95, "r²SCAN+rVV10": 2.3, "optB88-vdW": 1.91, "RPBE": 1.97, "range": "0.39 eV, 19% of their mean size (0.39 eV without RPBE)"}, "clean": {"rev-vdW-DF2": 1.72, "r²SCAN+rVV10": 1.88, "optB88-vdW": 1.72, "RPBE": 1.69}}, "reaction_energy_eV": {"covered": {"rev-vdW-DF2": -0.54, "r²SCAN+rVV10": -0.77, "optB88-vdW": -0.44, "RPBE": -0.69, "range": "0.33 eV, 54% of their mean size (0.33 eV without RPBE)", "signs": "agree"}, "clean": {"rev-vdW-DF2": -0.44, "r²SCAN+rVV10": -0.6, "optB88-vdW": -0.35, "RPBE": -0.53}}, "rise_of_the_top_from_the_clean_face_eV": {"rev-vdW-DF2": 0.1, "r²SCAN+rVV10": 0.15, "optB88-vdW": 0.06, "RPBE": 0.27, "range": "0.21 eV, 145% of their mean size (0.09 eV without RPBE)", "signs": "agree"}, "rates": {"about": "By transition-state theory, at kT/h over the highest in free energy of the top and the two sides, with no tunnelling, diffusion or count of equivalent paths. Where two fragments meet, a constant is per site, and is to be multiplied by both coverages. The adsorbate's atoms vibrate harmonically on a rigid slab, with imaginary modes and those under 50 cm⁻¹ raised to that, which understates the entropy of what is loosely bound. They leave out the layer's own vibrations and the entropy of its arrangements.", "°C": [200, 300, 400], "forward": {"rev-vdW-DF2_zero_point_change_to_the_top_eV": -0.13, "rev-vdW-DF2_prefactor_over_the_top_at_300_°C_per_s": "4.9e+13", "log10_rate_constant_per_s": {"rev-vdW-DF2": [-0.1, 2.4, 4.2], "r²SCAN+rVV10": [-1.3, 1.5, 3.4], "optB88-vdW": [-0.7, 1.9, 3.8], "RPBE": [1.4, 3.6, 5.2], "range": [2.7, 2.1, 1.8], "range_without_RPBE": [1.2, 0.9, 0.8]}}, "backward": {"rev-vdW-DF2_zero_point_change_to_the_top_eV": -0.03, "rev-vdW-DF2_prefactor_over_the_top_at_300_°C_per_s": "7.7e+12", "log10_rate_constant_per_s": {"rev-vdW-DF2": [-7.6, -4.0, -1.5], "r²SCAN+rVV10": [-11.3, -7.0, -4.0], "optB88-vdW": [-7.1, -3.6, -1.1], "RPBE": [-7.8, -4.1, -1.6], "range": [4.2, 3.4, 2.9], "range_without_RPBE": [4.2, 3.4, 2.9]}}}, "in_rev-vdW-DF2": {"apart": {"CH3C(C)NCCHN*": "C to 1 Al and 2 Co; C to 1 Co (×2); N to 2 Al and 1 Co", "HCN*": "C to 1 Al and 2 Co; N to 1 Al and 2 Co", "CH3C(C)NC*": "C to 2 Al and 2 Co (×2)"}, "along_the_path": {"before": {"eV_against_the_top_on_the_structures_mesh": -1.03, "parting_C8–C9_Å": 1.47, "bonded": "C to 1 Al and 2 Co; C to 1 Al; C to 1 Co; N to 1 Al and 2 Co"}, "top": {"eV_against_the_top_on_the_structures_mesh": 0.0, "parting_C8–C9_Å": 1.92, "bonded": "C to 1 Al and 2 Co (×2); C to 1 Co; N to 1 Al and 2 Co"}, "after": {"eV_against_the_top_on_the_structures_mesh": -1.47, "parting_C8–C9_Å": 3.12, "bonded": "C to 1 Al and 2 Co (×3); N to 1 Al and 2 Co"}}, "at_the_top": {"bonds_to_the_slab_Å": {"C1–Co(s)": [1.87, 1.93], "C1–Al(s)": [2.19], "C8–Co(s)": [1.99, 2.02], "C8–Al(s)": [2.22], "C9–Co(s)": [1.89], "N11–Al(s)": [1.91], "N11–Co(s)": [2.0, 2.17]}, "own_bonds_Å": {"C1–C2": 1.41, "C2–C3": 1.5, "C2–N7": 1.37, "N7–C8": 1.32, "C8–C9": 1.92, "C9–N11": 1.31}, "bader_charge_e": -2.48, "bader_charges_e": {"C1": -0.88, "C2": 0.42, "C3": 0.03, "N7": -1.09, "C8": -0.13, "C9": 0.44, "N11": -1.43}, "work_function_eV": {"the_layer_alone": 4.75, "with_it": 4.44}, "moment_of_the_cell_μB": 1.56, "wavenumbers_cm-1": "515i 56 98 153 167 224 230 266 308 329 376 387 405 536 539 559 634 680 915 985 997 1078 1216 1256 1298 1343 1349 1419 1434 2931 2982 3013 3029", "to_the_nearest_spectators_Å": ["N7–I(l) 3.81", "C8–I(l) 4.39"], "structure_Å": "C1 0.00 0.00 1.16; C2 0.20 0.61 2.41; C3 -0.44 0.13 3.68; H4 -1.08 0.92 4.11; H5 -1.05 -0.76 3.49; H6 0.33 -0.11 4.44; N7 1.01 1.71 2.47; C8 1.41 2.19 1.31; C9 2.71 3.55 1.74; H10 3.15 3.21 2.69; N11 2.70 4.76 1.26; Al(s) -1.61 0.95 0.02; Co(s) -0.62 -1.24 -0.10; Co(s) 0.96 0.94 -0.22; Al(s) 0.03 3.21 -0.11; Co(s) 2.55 3.06 -0.07; Al(s) 1.55 5.62 0.01; Co(s) 4.09 5.34 -0.06; I(l) -1.65 4.42 2.13; I(l) 4.97 -0.25 2.12"}}, "doubts": ["Some of these results are doubtful; see the notes after them."], "notes_on_the_results": {"doubts": ["CH3C(C)NC* has a moment, but r²SCAN+rVV10 would make the whole slab a magnet. So that method ran without spin, and its energy includes rev-vdW-DF2's change with spin, of -0.01 eV.", "CH3C(C)NC* on the clean face has a moment, but r²SCAN+rVV10 would make the whole slab a magnet. So that method ran without spin, and its energy includes rev-vdW-DF2's change with spin, of -0.01 eV.", "CH3C(C)NC* on the clean face had the program's warning on its electronic state: unconfirmed state.", "The top has a moment, but r²SCAN+rVV10 would make the whole slab a magnet. So that method ran without spin, and its energy includes rev-vdW-DF2's change with spin, of -0.04 eV.", "The top had the program's warning on its electronic state: saddle point.", "The clean face's top has a moment, but r²SCAN+rVV10 would make the whole slab a magnet. So that method ran without spin, and its energy includes rev-vdW-DF2's change with spin, of -0.00 eV."]}, "run_times": ["a search for a fragment's layers with the learned potential PET-MAD (74 atoms): 1,195 s on 16 vCPUs (AMD EPYC).", "anneals by molecular dynamics, and relaxations with a learned potential, and not DFT (66 atoms): 81 s on one shared H100.", "relaxations with a learned potential, and not DFT (66 atoms): 1 s on one shared H100.", "rev-vdW-DF2 relaxation of a slab in our DFT code, 5 runs (66 atoms): 41 to 48 s each on 16 vCPUs (AMD EPYC, Intel Xeon).", "rev-vdW-DF2 single point on a slab in our DFT code, with a search for lower electronic states, 5 runs (66 to 77 atoms): 15 to 452 s each on 16 vCPUs (AMD EPYC, Intel Xeon).", "a search for a fragment's poses with the learned potential PET-MAD (75 atoms): 435 s on 16 vCPUs (AMD EPYC).", "a search for a step's saddles with the learned potential PET-MAD, 2 runs (75 to 77 atoms): 1,107 to 1,201 s each on 16 vCPUs (Intel Xeon).", "a search for a fragment's poses among spectators with the learned potential PET-MAD (77 atoms): 561 s on 16 vCPUs (Intel Xeon).", "rev-vdW-DF2 search for a saddle and its ends in our DFT code, with the learned potential PET-MAD choosing the steps (77 atoms): 1,254 s on 16 vCPUs (Intel Xeon).", "r²SCAN+rVV10 single point on a slab in our DFT code, with a search for lower electronic states, 2 runs (66 to 77 atoms): 76 to 102 s each on 16 vCPUs (AMD EPYC).", "optB88-vdW single point on a slab in our DFT code, with a search for lower electronic states, 2 runs (66 to 77 atoms): 35 to 750 s each on 16 vCPUs (AMD EPYC).", "RPBE single point on a slab in our DFT code, with a search for lower electronic states, 2 runs (66 to 77 atoms): 45 to 617 s each on 16 vCPUs (AMD EPYC, Intel Xeon).", "rev-vdW-DF2 force constants of an adsorbate by finite differences in our DFT code, 2 runs (77 atoms): 274 to 352 s each on 16 vCPUs (AMD EPYC)."]}